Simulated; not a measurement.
{"formula": "Hg3VS2F6", "space_group": "C2/m", "property": "lattice thermal conductivity", "of": {"temperature_K": 600}, "method": {"name": "the phonons' Boltzmann equation with three-phonon, four-phonon and isotope scattering but none by spins, and wave-like tunnelling between branches, on forces from r²SCAN+U+rVV10", "program": "The DFT code, phono3py 4.13 and FourPhonon 1.3, with our own scripts for the force constants", "known_error": "In our tests near 300 K, some in PBEsol, crystals that were too anharmonic for this method or had imaginary modes came out at 0.3 to 4 times the measured value."}, "notes": ["The crystal is taken as perfectly ordered, and any mixing of its elements on one kind of site, as in a solid solution, would usually lower the conductivity, and greatly if their masses differ widely.", "The forces are those of the ferromagnetic state that was calculated, at 0 K. Heat that the spins carry is left out, and so is their scattering of phonons. That scattering would lower the lattice's part, above all where the spins are disordered. In our test at 300 K, MnF₂, MnO and MnTe, and NiO and Fe₂O₃ with a U, came out at 0.7 to 1.4 times their measured conductivities, but Cr₂O₃ at 3.4 times.", "An element's sites are numbered in the order in which the structure lists them.", "Wavevectors q are in the reciprocal axes of the conventional cell.", "The values leave out spin–orbit coupling.", "The remaining notes are on the crystal's structure and ground state.", "In our tests on five chlorides and bromides, the gap in r²SCAN with a U was up to 1.5 eV too narrow. We have tested no fluoride, whose gap may be several eV too narrow.", "r²SCAN+U+rVV10 can choose the wrong magnetic order, or give one to a crystal that really has none.", "A U can give moments to a compound with one d electron that really has none, as it does the metal SrVO₃, and VO₂, whose ions really pair.", "With a U, an order of the d orbitals can distort a crystal far more than it really does."], "caution": "Some of these results are doubtful; see the notes after them.", "values": {"conductivity_W_per_m_K": null}, "structure": {"cell": {"a": 12.668, "b": 7.447, "c": 4.634, "beta": 110.16}, "sites": [["Hg", "2a", 0, 0, 0], ["Hg", "4f", 0.25, 0.25, 0.5], ["V", "2b", 0, 0.5, 0], ["S", "4i", 0.1364, 0, 0.5131], ["F", "4i", 0.4136, 0, 0.6006], ["F", "8j", 0.0937, 0.3184, 0.9389]], "relaxed_in": "r²SCAN+U+rVV10 (U = 1 eV on V)", "starting_structure": "a calculated one, made by putting other elements into a structure from the Materials Project or the Crystallography Open Database and relaxing it with the learned potential PET-OMat"}, "ground_state": {"method": "r²SCAN+U+rVV10", "program": "dft", "energy_above_hull_meV_per_atom": 0, "magnetic_order": "ferromagnetic", "kind_of_order_is_decided_in_this_method": false}, "notes_on_the_results": {"notes": ["Those differ slightly, which adds to the error of any difference between the runs, and can by itself fail a check.", "The conductivity isn't settled, since at 600 K the calculated widths of its phonons are on average 18.1% of their frequencies, counting none as over 100%, and we trust this perturbation theory only up to 8%. Without four-phonon scattering, whose calculated rates are unsure once they are so high, the mean width would be 9.4%. The fitted force constants give no imaginary phonon.", "Much of the heat would pass by tunnelling between modes, which this method overestimates in a crystal of weakly bound layers, chains or molecules. The solution itself came to 0.68 W/(m K), as a mean over directions. That and the figures below may be far off, and count as no values. In our tests, crystals that were too anharmonic mostly came out at 0.4 to 0.9 times their measured conductivities, but CuI at 4 times. The force constants were fitted to the forces in 118 randomly displaced supercells, with Born charges found by perturbation theory with PBEsol+U, on the crystal as relaxed in that, with a U of 2.4 eV on V.", "By direction, the solution came to 0.61 W/(m K) along a, 0.80 along b and 0.51 along c, and its principal values are 0.44, 0.79 and 0.80. The lowest lies 26° from c. The lowest isn't settled, since much of it is tunnelling between modes, which this method overestimates across weakly bound layers or chains.", "The heat capacity is 2.33 MJ/(m³ K). In displacements as large as classical thermal motion's, the cubic forces are 26% of the harmonic ones. The strongest bonds set that figure, which says little of a loosely held atom. Over all the modes, most of which carry little heat, the phonons' widths are on average 18.1% of their frequencies, and would be 9.4% without four-phonon scattering. Four-phonon collisions make 39% of the scattering of those that carry the heat.", "Half of the heat is carried by phonons below 29 cm⁻¹, and nine tenths below 182, in a spectrum that reaches 664 and whose widest gap runs from 446 to 503. Half is carried by free paths of over 4.1 nm, in modes that hold 1.00% of the heat capacity. Half is carried by phonons that are faster than 1.4 km/s, and half by those that live longer than 3.1 ps. These medians follow whichever modes still carry the heat, so more scattering can raise them.", "By frequency, in steps of 50 cm⁻¹ from zero, the shares of the heat are 67, 19, 4, 0, 1, 2 and 2%, with 4% above 350. By branch, counted from the lowest at each wavevector, the first 6 carry 19, 24, 18, 2, 5 and 5%, and the other 30 together 27%.", "These are the 8 modes with the largest shares of the heat on this mesh of 770 wavevectors, each with its number of equivalent wavevectors, its frequency, speed and lifetime, and their joint share: branch 3 at q = (0, 1/7, 0), ×2, 25 cm⁻¹, 3.7 km/s, 8.0 ps, 3.0%; branch 3 at q = (1/5, 0, 0), ×2, 20 cm⁻¹, 3.5 km/s, 10 ps, 2.7%; branch 2 at q = (0, 1/7, 0), ×2, 12 cm⁻¹, 1.8 km/s, 25 ps, 2.2%; branch 3 at q = (1/5, 1/7, 0), ×4, 31 cm⁻¹, 3.5 km/s, 3.8 ps, 2.0%; branch 2 at q = (1/5, 1/7, 0), ×4, 16 cm⁻¹, 1.8 km/s, 14 ps, 1.9%; branch 2 at q = (0, 0, 1/11), ×2, 11 cm⁻¹, 1.6 km/s, 26 ps, 1.9%; branch 2 at q = (1/5, 0, 0), ×2, 9 cm⁻¹, 1.7 km/s, 29 ps, 1.8%; branch 3 at q = (1/5, 1/7, −1/11), ×4, 28 cm⁻¹, 3.0 km/s, 4.3 ps, 1.7%. The modes nearest Γ also stand for the longer waves that the mesh misses, so their shares, and those of the lowest frequencies, depend on the mesh. The four-phonon rates are sampled at random, so the lifetime and share of a mode that is scattered mostly that way can be far off.", "It would be 41% higher without four-phonon scattering, the same with one isotope of each element, and the same by relaxation times. Tunnelling between modes gives 44% of it, or 0.30 W/(m K), which is left out of the shares of the heat above. Our own correction for the longest sound waves, which phono3py's mesh samples poorly, gives 7% of the conductivity. In grains of 100 nm, whose walls scatter every phonon, it is 0.63 W/(m K), or 93% as much. That includes 0.30 W/(m K) of tunnelling, which was calculated again with the walls' scattering added to the modes' widths. Of the heat in those grains, tunnelling aside, half is carried below 31 cm⁻¹ and nine tenths below 244, and the lowest three branches carry 56%. Tunnelling isn't calculated again for the mean values without four-phonon scattering and with one isotope of each element, but is held at 0.30 W/(m K).", "By the fitted force constants, the lowest optical mode at Γ is 35 cm⁻¹, moving the atoms mostly along c, with 64% of its kinetic energy on Hg (45% on Hg2 and 19% on Hg1), 21% on F (16% on F2) and 13% on V; and the lowest mode of the waves that double the cell, at the zone-boundary point q = (1, 0, 0), is 13 cm⁻¹, moving the atoms mostly along c, with 61% of its kinetic energy on Hg (61% on Hg1), 19% on F (15% on F2) and 11% on V. Under 40 cm⁻¹ the fit can be off by tens of cm⁻¹, and can hide a weak instability. A mode can be low because its atoms are heavy, so these shares needn't show which atom is held most loosely.", "At 600 K its phonons are strongly damped. Heat then also shifts their frequencies, which is left out, and can change the value by a third or more.", "In its harmonic spectrum, by frozen waves, a mode at Γ or on the zone's boundary is too soft, beside the calculation's noise, to be sure of its frequency or that it's real.", "The remaining notes are on the crystal's structure and ground state.", "The crystal's relaxation moved far from the starting structure.", "The crystal's relaxation began in space group R-3m with 12 atoms in the primitive cell, and didn't keep that symmetry.", "The magnetic order is undecided, since the lowest states are too close to rank with confidence."]}, "run_times": {"this_property": ["Drawing of randomly displaced supercells: 2 s on 4 vCPUs (AMD EPYC).", "r²SCAN+U+rVV10 single point, 121 runs (spin-polarised): from 24 s (48 atoms, 2×2×2 k-mesh) to 6.2 min (60 atoms, 2×2×2 k-mesh) on 16 vCPUs, summing to 3.0 h.", "r²SCAN+U+rVV10 single point (36 atoms, 12 k-points, spin-polarised): 3.2 min on 16 vCPUs (Intel Xeon).", "PBEsol+U single point, 4 runs (12 atoms, spin-polarised): from 5 s (24 k-points, light settings) to 12 s (45 k-points) on 4 vCPUs (Intel Xeon), summing to 31 s.", "PBEsol+U search for the lowest filling of the orbitals, 2 runs (12 atoms, 12 k-points, spin-polarised, light settings): 9 to 73 s each on 4 vCPUs (Intel Xeon).", "PBEsol+U relaxation (12 atoms, 45 k-points, spin-polarised, 9 steps): 28 s on 4 vCPUs (Intel Xeon).", "PBEsol+U relaxation, 2 runs (12 atoms, spin-polarised, 2 steps): 13 s (45 k-points) and 21 s (192 k-points) on 16 vCPUs (Intel Xeon).", "PBEsol+U single point with band energies, 3 runs (12 atoms, 192 k-points, spin-polarised): from 19 s (bands at 98 k-points) to 21 s (bands at 15 k-points) on 16 vCPUs (Intel Xeon), summing to 61 s.", "PBEsol+U DFPT permittivity and Born charges with their ground state (12 atoms, 120 k-points, further k-points of its own for the field's response, spin-polarised): 2.5 min on 16 vCPUs (Intel Xeon).", "phono3py and FourPhonon, phonon Boltzmann transport with three-phonon scattering and randomly sampled four-phonon processes, after a fit of force constants to given forces (12 atoms, 770 three-phonon q-points): 7.5 min on 16 vCPUs (AMD EPYC).", "Together these used 52 vCPU-hours."]}}